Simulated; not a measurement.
{"formula": "Ti2AlC", "space_group": "P6_3/mmc", "property": "dilute substitutional solute", "of": {"solute": "O", "on_the_site_of": "C"}, "method": {"name": "r²SCAN supercell, relaxed in a fixed cell and corrected for its strain", "program": "dft", "known_error": "In pure non-magnetic metals, plain r²SCAN missed 22 measured heats of solution by 0.13 eV on average and up to 0.5, 32 changes of volume by 0.6 Å³ and up to 3.8, with transition metals' the worst, and 18 bindings with a vacancy by 0.07 eV and up to 0.2, and all three heats at saturation were 0.3 to 0.7 eV too high; no compound was checked."}, "notes": ["One atom of O took the place of one of C in a supercell of 96 atoms that repeats every 10.6 Å, and the atoms were relaxed in the fixed cell."], "values": {"replaces": "C", "heat_of_solution_from_its_element_eV": -5.82, "chemical_potential_of_the_replaced_atom_for_that_heat_from_its_element_eV": -2.12, "heat_of_solution_at_saturation_eV": -0.14, "change_of_volume_Å3_per_solute_atom": -5.1, "strongest_binding_with_a_neighbouring_vacancy_that_is_not_rare_at_that_chemical_potential_eV": -0.08, "that_vacancy_is_of": "C"}, "structure": {"cell": {"a": 3.055, "c": 13.717}, "sites": [["Ti", "4f", "1/3", "2/3", 0.5834], ["Al", "2c", "1/3", "2/3", 0.25], ["C", "2a", 0, 0, 0]], "relaxed_in": "r²SCAN", "starting_structure": "a calculated one from the Materials Project"}, "ground_state": {"method": "r²SCAN", "program": "dft", "energy_above_hull_meV_per_atom": 0, "magnetic_order": "none"}, "notes_on_the_results": {"notes": ["Its heat of solution on C is −5.82 eV, counted from O₂ molecules, so dissolving it gives off heat. That is for the growth of the host that favours the solute most, with a chemical potential, counted from the element at 0 K, of −2.12 eV for C, in equilibrium with solid TiAl from the Materials Project and solid Ti₃AlC from the Materials Project. At saturation the heat on C is −0.14 eV, with chemical potentials, counted from the elements at 0 K, of −5.20 eV for O and −1.65 eV for C, in equilibrium with solid Al₂O₃ from the Materials Project, solid Ti₃Al₂O from Alexandria and solid Ti₆C₃O₂ from Alexandria. That heat depends on how stable solid Ti₃Al₂O and solid Ti₆C₃O₂ really are, for which only a predicted structure was used. With little or no cost even then, it may dissolve far beyond the dilute limit, or form a compound that isn't listed. The other elements' sites weren't calculated, and may be cheaper.", "Relaxing moves the nearest atoms: 6 Ti by 0.01 Å outwards. The O stays on the site, and as nearest neighbours has 6 Ti at 2.11 Å. By the cell's stress and the host's bulk modulus, each atom of O would shrink the crystal by 5.1 Å³, or 36% of a mean atom's volume. This state has no moments, and no run started with one on the solute.", "Its binding energy with a vacancy of C at 3.06 Å is −0.08 eV, so they repel. There the O, which is on C, moves 0.01 Å away from the empty site. With other neighbours it is 1.19 eV for Ti at 2.10 Å and −0.04 eV for Al at 3.86 Å. Each is counted from the solute and the vacancy in cells of their own, with every cell corrected for its strain. A lone vacancy takes 1.20 eV on C, 2.31 eV on Al and 5.34 eV on Ti, in the growth for which the heat of solution is given. The vacancies' order may differ at other chemical potentials. No other form of a vacancy was sought, such as one in which another element's atom has moved in or two neighbours have bonded, and that can be much cheaper. A kind that takes over 0.3 eV more than the cheapest is rare, and its binding doesn't count. Some of the cells behind the other figures, with a vacancy of Al, have moments that the real crystal may lack, though those largely cancel. Where a pair has such moments and its lone vacancy has none, its binding may be too high by what they gain.", "No site between the atoms was calculated. The cell without a vacancy was relaxed again after the O had been pushed 0.3 Å off its place, so that no symmetry could hold it. That gained no more than 0.02 eV. The cells with a vacancy kept their starting symmetry. A lower form may still have been missed. Zero-point motion and the entropy of vibrations are left out."]}, "run_times": {"this_property": ["Choice of a supercell: 2 s on 16 vCPUs (Intel Xeon).", "r²SCAN single point, 4 runs: from 13 s (8 atoms, 2,160 k-points) to 7.3 min (95 atoms, 18 k-points, spin-polarised) on 4 vCPUs, summing to 8.0 min.", "r²SCAN single point, 12 runs: from 60 s (96 atoms, 18 k-points, spin-polarised) to 11 min (95 atoms, 18 k-points, spin-polarised) on 16 vCPUs, summing to 42 min.", "r²SCAN single point (95 atoms, 180 k-points, spin-polarised): 16 min on 32 vCPUs (Intel Xeon).", "r²SCAN relaxation in a fixed cell, 14 runs (18 k-points): from 28 s (96 atoms, 3 steps) to 17 min (95 atoms, spin-polarised, 4 steps) on 16 vCPUs, summing to 36 min.", "r²SCAN relaxation in a fixed cell, 2 runs (18 k-points): 7.4 min (95 atoms, 5 steps) and 8.0 min (96 atoms, 4 steps) on 4 vCPUs (Intel Xeon).", "Together these used 31 vCPU-hours.", "Its runs, timed or not, include those on the perfect crystal, but not any shared ones behind its elements' energies and its competing phases."]}}